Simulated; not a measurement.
{"material": "Ti₂Ga on SiGe(001)", "family": "metallic compounds on silicon and germanium", "design": {"semiconductor": "SiGe", "face": "(001)", "contact": "Ti2Ga"}, "name": "Ti₂Ga on SiGe(001)", "semiconductor": "SiGe", "semiconductor_face": "(001)", "contact": "Ti2Ga", "contact_structure": "relaxed from COD 1522382", "contact_space_group": "P6_3/mmc", "spin": "none, so any magnetic order is left out", "terminating_element": null, "segregated_element": null, "method": "Periodic cells of alternating semiconductor and contact, each with two interfaces and its own orientation of the contact, which takes the strain. The learned potential PET-MAD chose each cell's endings and arrangement. Our DFT code then relaxed all but the semiconductor's middle in r²SCAN (PAW, 480 eV). A barrier joins r²SCAN's Fermi level to the bulk's HSE06 band edges through the electrostatic potential in that middle, with spin–orbit coupling in the valence edge. It and the interface energy are means of the cell's two interfaces. The interface energy is against the bulk semiconductor and the strained contact, whose strain energy is the learned potential's, at the chemical potentials given, which are in the middle of any range that is left free, and against the pure element for any added atoms. That with no reservoir has each cell at the potentials that favour it least, of those that the two crystals allow. A relaxation has settled once its forces are under 0.12 eV/Å and the next step promises under 0.03 eV, or once they are under 0.35 eV/Å and two steps have gained under 0.03 eV.", "check_against_measurements": {"summary": "This method failed its comparison with measurements on such contacts. Against published barriers of 12 compound contacts on Si and Ge, half of them sputtered nitrides and most with one reading, it was 0.30 eV off (root mean square). The difference between two contacts was 0.36 eV off, which is worse than the 0.26 eV of predicting none, and had the right sign in only 7 of 18 pairs that differ by 0.2 eV or more. Three of the nitrides, including the worst miss, had an amorphous layer at the interface, which the calculation lacks, but it fails without them too. SiGe and interface energies are unchecked. So these values are this method's, and aren't known to be a real contact's.", "properties": {}}, "notes": ["every interface is clean and at 0 K; the search lets the outer 3 to 4 Å of each crystal mix, which for a reactive metal can take up most or all of the contact, as that may be only 11 Å thick", "the search is short and can miss the lowest arrangement, and the barriers have no image lowering or band bending", "the k-mesh is shifted to leave out the zone's centre, so states at a band's very edge aren't sampled; a negative barrier means that the Fermi level lies in the band, and its size is rough", "VASP supplied the band edges' small steps from the k-mesh to the true extrema, and the spin–orbit shift", "SiGe is an ordered crystal, which stands for the alloy with equal parts"], "caution": "Some of these results are doubtful; see the notes after them.", "electron_barrier_eV": 0.42, "hole_barrier_eV": 0.61, "hse06_band_gap_eV": 1.03, "interface_energy_J_per_m2": 0.4, "interface_energy_with_no_reservoir_J_per_m2": 0.72, "values_are": "means over the cells", "cells_without_a_result": 0, "barrier_standard_error_eV": 0.1, "barrier_standard_error_is": "from the 0.14 eV by which such a contact's cells usually scatter", "chemical_potentials_against_the_elements_eV": {"Si": 0.01, "Ge": 0.01, "Ti": -0.34, "Ga": -0.7}, "cells": [{"contact_face": "(0001)", "contact_strains_percent": [5.4, -3.0], "area_angstrom2": 107.6, "formula": "Ga24Ge63Si56Ti63", "electron_barrier_eV": 0.42, "hole_barrier_eV": 0.61, "interface_energy_J_per_m2": 0.37, "rough_electron_barriers_at_the_semiconductors_upper_and_lower_faces_from_the_field_in_its_middle_eV": [0.62, 0.23], "depth_of_the_deepest_atom_whose_bonding_differs_from_the_bulks_angstrom": 5.6, "k_mesh": [4, 2, 1], "largest_force_eV_per_angstrom": 0.095, "relaxation_settled": true, "thickest_mixed_layer_angstrom": 2.9, "contact_atoms": 87, "contact_atoms_over_3.6_angstrom_from_the_semiconductors": 42, "structure_from_the_learned_potential": {"lattice_angstrom": [[3.921, 7.841, 0.0], [-11.762, 3.921, 0.0], [-1.931, 1.887, 35.904]], "species": ["Ti", "Ga", "Ti", "Ti", "Ga", "Ga", "Ga", "Ga", "Ga", "Ti", "Ti", "Ti", "Ti", "Ti", "Ti", "Ti", "Ti", "Ti", "Ge", "Ge", "Ge", "Ge", "Ge", "Ge", "Ti", "Ti", "Ti", "Ti", "Ti", "Ti", "Si", "Si", "Si", "Si", "Si", "Si", "Si", "Ti", "Ge", "Ge", "Ti", "Ge", "Ge", "Ge", "Ge", "Ge", "Si", "Si", "Si", "Si", "Si", "Si", "Si", "Ge", "Ge", "Ge", "Ge", "Ge", "Ge", "Ge", "Si", "Si", "Si", "Si", "Si", "Si", "Si", "Ge", "Ge", "Ge", "Ge", "Ge", "Ge", "Ge", "Si", "Si", "Si", "Si", "Si", "Si", "Si", "Ge", "Ge", "Ge", "Ge", "Ge", "Ge", "Ge", "Si", "Si", "Si", "Si", "Si", "Si", "Si", "Ge", "Ge", "Ge", "Ge", "Ge", "Ge", "Ge", "Si", "Si", "Si", "Si", "Si", "Si", "Si", "Ge", "Ge", "Ge", "Ge", "Ge", "Ge", "Ge", "Si", "Si", "Si", "Si", "Si", "Si", "Si", "Ge", "Ge", "Ge", "Ge", "Ge", "Ge", "Ge", "Si", "Si", "Si", "Si", "Si", "Si", "Si", "Ge", "Ge", "Ge", "Ge", "Ge", "Ti", "Ge", "Ti", "Ti", "Ti", "Ti", "Ti", "Ti", "Ge", "Ge", "Ti", "Ti", "Ga", "Ti", "Ga", "Ga", "Ti", "Ti", "Ga", "Ti", "Ga", "Ga", "Ti", "Ti", "Ti", "Ti", "Ti", "Ti", "Ga", "Ga", "Ga", "Ga", "Ga", "Ga", "Ti", "Ti", "Ti", "Ti", "Ti", "Ti", "Ti", "Ti", "Ti", "Ti", "Ti", "Ti", "Ga", "Ga", "Ga", "Ga", "Ga", "Ga", "Ti", "Ti", "Ti", "Ti", "Ti", "Ti", "Ti", "Ti", "Ti", "Ti", "Ti", "Ti"], "cartesian_positions_angstrom": [[-5.181, 2.713, -13.277], [1.642, 4.043, -13.257], [1.373, 6.641, -13.35], [-0.606, 2.759, -13.328], [3.615, 7.969, -13.283], [-5.537, 7.961, -13.26], [-2.948, 4.066, -13.269], [-0.938, 7.964, -13.258], [-7.504, 4.067, -13.206], [-5.82, 10.58, -13.313], [-3.193, 6.702, -13.261], [-7.793, 6.675, -13.129], [-2.71, 1.444, -11.953], [-5.347, 5.369, -11.883], [-9.994, 5.412, -11.796], [-0.918, 5.412, -11.734], [-8.042, 9.302, -11.78], [-3.421, 9.364, -11.576], [-5.151, 2.95, -10.756], [1.2, 6.772, -10.848], [-0.598, 2.794, -10.752], [-5.886, 10.566, -10.795], [-7.934, 6.856, -10.506], [-3.186, 6.75, -10.695], [1.516, 4.152, -10.524], [-5.594, 7.788, -10.53], [3.632, 7.953, -10.527], [-7.545, 4.264, -10.453], [-0.943, 8.22, -10.357], [-2.902, 3.993, -10.274], [-2.302, 1.359, -9.462], [-5.041, 5.39, -9.358], [-9.785, 5.546, -9.268], [-1.463, 5.818, -9.199], [2.279, 6.076, -8.883], [-4.773, 9.673, -8.906], [-2.506, 9.811, -8.952], [-7.284, 9.024, -8.95], [-1.981, 3.825, -7.711], [-5.607, 7.361, -7.8], [-4.065, 2.074, -7.933], [1.935, 3.762, -7.809], [1.952, 7.909, -7.453], [-1.858, 7.672, -7.682], [-9.845, 3.753, -7.652], [-6.05, 4.02, -7.636], [0.022, 0.017, -6.186], [0.002, 3.904, -6.317], [-7.936, 3.932, -6.195], [-7.765, 7.821, -6.426], [-0.04, 7.853, -6.186], [-3.959, 3.957, -6.249], [-3.833, 7.802, -6.282], [0.0, 1.96, -4.852], [0.0, 5.881, -4.852], [-7.841, 5.881, -4.852], [-7.841, 9.802, -4.852], [-3.921, 1.96, -4.852], [-3.921, 5.881, -4.852], [-3.921, 9.802, -4.852], [-5.881, 9.802, -3.465], [-9.802, 5.881, -3.465], [-5.881, 1.96, -3.465], [-5.881, 5.881, -3.465], [1.96, 5.881, -3.465], [-1.96, 1.96, -3.465], [-1.96, 5.881, -3.465], [-9.802, 3.921, -2.079], [1.96, 3.921, -2.079], [-5.881, 3.921, -2.079], [-5.881, 7.841, -2.079], [1.96, 7.841, -2.079], [-1.96, 3.921, -2.079], [-1.96, 7.841, -2.079], [-3.921, 7.841, -0.693], [-7.841, 3.921, -0.693], [0.0, 7.841, -0.693], [-3.921, 3.921, -0.693], [-7.841, 7.841, -0.693], [0.0, 0.0, -0.693], [0.0, 3.921, -0.693], [-3.921, 9.802, 0.693], [-7.841, 5.881, 0.693], [-3.921, 1.96, 0.693], [-3.921, 5.881, 0.693], [-7.841, 9.802, 0.693], [0.0, 1.96, 0.693], [0.0, 5.881, 0.693], [-1.96, 5.881, 2.079], [-5.881, 1.96, 2.079], [1.96, 5.881, 2.079], [-1.96, 1.96, 2.079], [-5.881, 5.881, 2.079], [-5.881, 9.802, 2.079], [-9.802, 5.881, 2.079], [-1.96, 7.841, 3.465], [-5.881, 3.921, 3.465], [1.96, 7.841, 3.465], [-1.96, 3.921, 3.465], [-5.881, 7.841, 3.465], [-9.802, 3.921, 3.465], [1.96, 3.921, 3.465], [0.0, 3.921, 4.852], [0.0, 7.841, 4.852], [-7.841, 7.841, 4.852], [0.0, 0.0, 4.852], [-3.921, 3.921, 4.852], [-3.921, 7.841, 4.852], [-7.841, 3.921, 4.852], [-0.034, 5.87, 6.219], [-3.926, 1.972, 6.261], [-7.83, 9.789, 6.217], [-0.005, 1.967, 6.262], [-3.915, 5.891, 6.268], [-3.914, 9.784, 6.244], [-7.837, 5.887, 6.248], [1.943, 5.866, 7.541], [-5.878, 9.725, 7.616], [-1.95, 5.896, 7.674], [-5.893, 2.006, 7.671], [-9.789, 5.852, 7.649], [-5.881, 5.896, 7.663], [-1.972, 1.97, 7.667], [1.978, 7.773, 8.93], [2.003, 3.964, 8.966], [-9.779, 3.819, 8.952], [-1.817, 7.88, 9.056], [-1.967, 3.941, 9.077], [-5.976, 3.976, 9.078], [-5.908, 7.817, 9.113], [-7.829, 11.684, 10.298], [-3.784, 7.815, 10.404], [0.118, 3.754, 10.437], [0.174, 7.891, 10.518], [-4.062, 3.861, 10.503], [-7.923, 7.744, 10.581], [-7.953, 3.921, 10.525], [-9.056, 5.803, 11.726], [-7.775, 9.829, 11.874], [0.033, 5.897, 11.857], [-4.124, 5.823, 11.944], [-3.391, 9.846, 11.881], [-1.865, 4.116, 11.931], [-2.698, 1.663, 12.005], [-0.005, 1.653, 12.076], [-5.604, 8.247, 12.112], [-9.452, 3.309, 13.022], [-2.166, 7.286, 12.774], [1.952, 7.188, 13.096], [-4.744, 3.26, 12.966], [-7.395, 6.937, 13.334], [0.123, 3.528, 13.596], [-9.527, 5.987, 14.431], [-5.079, 6.155, 14.394], [-0.434, 8.607, 14.437], [-2.112, 2.253, 14.506], [-7.151, 4.469, 14.465], [-2.847, 4.816, 14.363], [-2.932, 9.729, 14.438], [-7.544, 9.715, 14.511], [0.064, 0.558, 14.562], [-0.462, 5.901, 14.53], [1.937, 4.803, 14.743], [-5.212, 8.714, 14.699], [-4.754, 3.364, 15.705], [-9.298, 3.398, 15.801], [-2.724, 7.28, 15.749], [1.795, 7.296, 15.826], [-7.38, 7.208, 15.957], [-0.064, 3.314, 16.121], [-9.471, 5.925, 17.259], [-7.462, 9.85, 17.251], [-0.305, 5.956, 17.259], [-4.896, 5.952, 17.152], [-2.266, 2.033, 17.225], [-2.896, 9.859, 17.186], [-7.131, 4.632, 17.224], [-5.144, 8.561, 17.254], [2.063, 4.653, 17.369], [-2.548, 4.657, 17.096], [0.056, 0.683, 17.254], [-0.581, 8.569, 17.172], [-7.318, 7.245, 18.627], [-9.271, 3.341, 18.591], [1.808, 7.276, 18.602], [-2.754, 7.251, 18.543], [-0.149, 3.344, 18.644], [-4.701, 3.362, 18.528], [-7.145, 4.657, 19.935], [-5.185, 8.586, 19.946], [2.021, 4.657, 20.038], [-2.574, 4.666, 19.87], [0.02, 0.744, 19.937], [-0.643, 8.591, 19.88], [-9.488, 5.938, 20.005], [-7.509, 9.903, 19.97], [-0.335, 5.983, 19.978], [-4.901, 5.967, 19.913], [-2.32, 2.032, 19.956], [-2.956, 9.887, 19.928], [-7.301, 7.247, 21.311], [-9.268, 3.346, 21.348], [1.838, 7.242, 21.332], [-2.77, 7.271, 21.302], [-0.121, 3.35, 21.303], [-4.713, 3.35, 21.277]]}, "structure_relaxed_in_r2scan": {"lattice_angstrom": [[3.921, 7.841, 0.0], [-11.762, 3.921, 0.0], [-1.969, 1.926, 35.911]], "species": ["Ti", "Ga", "Ti", "Ti", "Ga", "Ga", "Ga", "Ga", "Ga", "Ti", "Ti", "Ti", "Ti", "Ti", "Ti", "Ti", "Ti", "Ti", "Ge", "Ge", "Ge", "Ge", "Ge", "Ge", "Ti", "Ti", "Ti", "Ti", "Ti", "Ti", "Si", "Si", "Si", "Si", "Si", "Si", "Si", "Ti", "Ge", "Ge", "Ti", "Ge", "Ge", "Ge", "Ge", "Ge", "Si", "Si", "Si", "Si", "Si", "Si", "Si", "Ge", "Ge", "Ge", "Ge", "Ge", "Ge", "Ge", "Si", "Si", "Si", "Si", "Si", "Si", "Si", "Ge", "Ge", "Ge", "Ge", "Ge", "Ge", "Ge", "Si", "Si", "Si", "Si", "Si", "Si", "Si", "Ge", "Ge", "Ge", "Ge", "Ge", "Ge", "Ge", "Si", "Si", "Si", "Si", "Si", "Si", "Si", "Ge", "Ge", "Ge", "Ge", "Ge", "Ge", "Ge", "Si", "Si", "Si", "Si", "Si", "Si", "Si", "Ge", "Ge", "Ge", "Ge", "Ge", "Ge", "Ge", "Si", "Si", "Si", "Si", "Si", "Si", "Si", "Ge", "Ge", "Ge", "Ge", "Ge", "Ge", "Ge", "Si", "Si", "Si", "Si", "Si", "Si", "Si", "Ge", "Ge", "Ge", "Ge", "Ge", "Ti", "Ge", "Ti", "Ti", "Ti", "Ti", "Ti", "Ti", "Ge", "Ge", "Ti", "Ti", "Ga", "Ti", "Ga", "Ga", "Ti", "Ti", "Ga", "Ti", "Ga", "Ga", "Ti", "Ti", "Ti", "Ti", "Ti", "Ti", "Ga", "Ga", "Ga", "Ga", "Ga", "Ga", "Ti", "Ti", "Ti", "Ti", "Ti", "Ti", "Ti", "Ti", "Ti", "Ti", "Ti", "Ti", "Ga", "Ga", "Ga", "Ga", "Ga", "Ga", "Ti", "Ti", "Ti", "Ti", "Ti", "Ti", "Ti", "Ti", "Ti", "Ti", "Ti", "Ti"], "cartesian_positions_angstrom": [[-5.205, 2.655, -13.286], [1.627, 3.997, -13.256], [1.401, 6.607, -13.358], [-0.627, 2.705, -13.293], [3.622, 7.933, -13.297], [-5.552, 7.935, -13.244], [-2.967, 4.025, -13.241], [-0.952, 7.906, -13.26], [-7.508, 4.033, -13.233], [-5.801, 10.55, -13.32], [-3.203, 6.652, -13.259], [-7.784, 6.629, -13.113], [-2.745, 1.408, -11.956], [-5.358, 5.321, -11.898], [-9.999, 5.381, -11.815], [-0.928, 5.378, -11.716], [-8.046, 9.272, -11.788], [-3.393, 9.321, -11.564], [-5.09, 2.908, -10.749], [1.186, 6.72, -10.849], [-0.586, 2.717, -10.709], [-5.866, 10.552, -10.816], [-7.947, 6.811, -10.497], [-3.198, 6.695, -10.675], [1.506, 4.12, -10.482], [-5.585, 7.74, -10.471], [3.623, 7.897, -10.547], [-7.485, 4.233, -10.469], [-0.966, 8.183, -10.301], [-2.855, 3.98, -10.194], [-2.347, 1.382, -9.488], [-5.03, 5.361, -9.346], [-9.756, 5.464, -9.323], [-1.44, 5.835, -9.2], [2.292, 6.094, -8.878], [-4.803, 9.735, -8.882], [-2.532, 9.842, -8.975], [-7.3, 8.985, -9.034], [-2.022, 3.85, -7.698], [-5.662, 7.338, -7.765], [-4.128, 2.051, -7.925], [1.955, 3.717, -7.82], [1.948, 7.946, -7.475], [-1.856, 7.654, -7.666], [-9.86, 3.763, -7.627], [-6.065, 4.021, -7.636], [0.004, 0.016, -6.168], [-0.008, 3.916, -6.324], [-7.939, 3.93, -6.179], [-7.773, 7.811, -6.383], [-0.046, 7.836, -6.167], [-3.964, 3.951, -6.219], [-3.852, 7.803, -6.292], [0.0, 1.96, -4.852], [0.0, 5.881, -4.852], [-7.841, 5.881, -4.852], [-7.841, 9.802, -4.852], [-3.921, 1.96, -4.852], [-3.921, 5.881, -4.852], [-3.921, 9.802, -4.852], [-5.881, 9.802, -3.465], [-9.802, 5.881, -3.465], [-5.881, 1.96, -3.465], [-5.881, 5.881, -3.465], [1.96, 5.881, -3.465], [-1.96, 1.96, -3.465], [-1.96, 5.881, -3.465], [-9.802, 3.921, -2.079], [1.96, 3.921, -2.079], [-5.881, 3.921, -2.079], [-5.881, 7.841, -2.079], [1.96, 7.841, -2.079], [-1.96, 3.921, -2.079], [-1.96, 7.841, -2.079], [-3.921, 7.841, -0.693], [-7.841, 3.921, -0.693], [0.0, 7.841, -0.693], [-3.921, 3.921, -0.693], [-7.841, 7.841, -0.693], [0.0, 0.0, -0.693], [0.0, 3.921, -0.693], [-3.921, 9.802, 0.693], [-7.841, 5.881, 0.693], [-3.921, 1.96, 0.693], [-3.921, 5.881, 0.693], [-7.841, 9.802, 0.693], [0.0, 1.96, 0.693], [0.0, 5.881, 0.693], [-1.96, 5.881, 2.079], [-5.881, 1.96, 2.079], [1.96, 5.881, 2.079], [-1.96, 1.96, 2.079], [-5.881, 5.881, 2.079], [-5.881, 9.802, 2.079], [-9.802, 5.881, 2.079], [-1.96, 7.841, 3.465], [-5.881, 3.921, 3.465], [1.96, 7.841, 3.465], [-1.96, 3.921, 3.465], [-5.881, 7.841, 3.465], [-9.802, 3.921, 3.465], [1.96, 3.921, 3.465], [0.0, 3.921, 4.852], [0.0, 7.841, 4.852], [-7.841, 7.841, 4.852], [0.0, 0.0, 4.852], [-3.921, 3.921, 4.852], [-3.921, 7.841, 4.852], [-7.841, 3.921, 4.852], [-0.029, 5.868, 6.218], [-3.936, 1.976, 6.256], [-7.834, 9.792, 6.208], [0.012, 1.974, 6.26], [-3.898, 5.893, 6.259], [-3.929, 9.784, 6.23], [-7.809, 5.891, 6.245], [1.949, 5.859, 7.532], [-5.887, 9.736, 7.598], [-1.943, 5.872, 7.672], [-5.915, 2.007, 7.647], [-9.755, 5.867, 7.625], [-5.846, 5.9, 7.664], [-1.972, 1.978, 7.637], [1.953, 7.79, 8.887], [2.029, 3.96, 8.97], [-9.785, 3.839, 8.913], [-1.845, 7.879, 9.016], [-1.954, 3.916, 9.093], [-5.961, 3.969, 9.071], [-5.911, 7.837, 9.113], [-7.846, 11.772, 10.204], [-3.779, 7.814, 10.411], [0.154, 3.7, 10.446], [0.149, 7.905, 10.446], [-4.047, 3.76, 10.534], [-7.914, 7.758, 10.605], [-7.962, 3.909, 10.475], [-9.113, 5.774, 11.73], [-7.773, 9.978, 11.845], [0.078, 5.921, 11.819], [-4.099, 5.798, 11.977], [-3.389, 9.854, 11.853], [-1.826, 4.155, 11.909], [-2.727, 1.7, 11.914], [-0.052, 1.635, 12.084], [-5.667, 8.284, 12.066], [-9.399, 3.268, 13.088], [-2.125, 7.286, 12.689], [1.906, 7.205, 13.146], [-4.742, 3.296, 13.019], [-7.386, 6.932, 13.331], [0.078, 3.537, 13.584], [-9.542, 5.996, 14.397], [-5.076, 6.158, 14.395], [-0.457, 8.613, 14.43], [-2.154, 2.205, 14.441], [-7.135, 4.469, 14.484], [-2.806, 4.816, 14.385], [-2.943, 9.725, 14.39], [-7.555, 9.671, 14.441], [0.073, 0.526, 14.557], [-0.448, 5.93, 14.455], [1.908, 4.801, 14.764], [-5.215, 8.707, 14.677], [-4.716, 3.359, 15.705], [-9.307, 3.39, 15.823], [-2.736, 7.288, 15.772], [1.789, 7.321, 15.848], [-7.414, 7.218, 15.964], [-0.137, 3.312, 16.097], [-9.514, 5.931, 17.232], [-7.506, 9.858, 17.231], [-0.33, 5.959, 17.225], [-4.919, 5.946, 17.155], [-2.314, 2.036, 17.206], [-2.935, 9.875, 17.167], [-7.169, 4.653, 17.224], [-5.179, 8.55, 17.246], [2.02, 4.64, 17.385], [-2.573, 4.661, 17.14], [0.024, 0.699, 17.268], [-0.622, 8.57, 17.189], [-7.358, 7.246, 18.606], [-9.294, 3.333, 18.583], [1.794, 7.276, 18.602], [-2.779, 7.248, 18.546], [-0.198, 3.35, 18.611], [-4.726, 3.356, 18.546], [-7.156, 4.647, 19.929], [-5.205, 8.574, 19.949], [1.988, 4.648, 20.045], [-2.595, 4.66, 19.901], [0.028, 0.734, 19.94], [-0.645, 8.583, 19.886], [-9.482, 5.938, 19.973], [-7.53, 9.881, 19.963], [-0.346, 5.972, 19.959], [-4.909, 5.958, 19.923], [-2.312, 2.027, 19.941], [-2.968, 9.871, 19.919], [-7.334, 7.259, 21.332], [-9.312, 3.345, 21.328], [1.8, 7.242, 21.341], [-2.81, 7.279, 21.324], [-0.168, 3.367, 21.336], [-4.761, 3.355, 21.28]]}}, {"contact_face": "(0001)", "contact_strains_percent": [4.5, 0.6], "area_angstrom2": 92.2, "formula": "Ga30Ge48Si49Ti68", "electron_barrier_eV": 0.43, "hole_barrier_eV": 0.61, "interface_energy_J_per_m2": 0.43, "depth_of_the_deepest_atom_whose_bonding_differs_from_the_bulks_angstrom": 4.1, "k_mesh": [4, 2, 1], "largest_force_eV_per_angstrom": 0.057, "relaxation_settled": true, "thickest_mixed_layer_angstrom": 1.7, "contact_atoms": 98, "contact_atoms_over_3.6_angstrom_from_the_semiconductors": 63, "structure_from_the_learned_potential": {"lattice_angstrom": [[-7.841, 0.0, 0.0], [-3.921, -11.762, 0.0], [-1.393, 1.682, 39.543]], "species": ["Ti", "Ti", "Ti", "Ti", "Ti", "Ga", "Ga", "Ti", "Ga", "Ti", "Ga", "Ti", "Ga", "Ti", "Ti", "Ge", "Ti", "Ti", "Ti", "Ge", "Ge", "Ge", "Ti", "Ti", "Ti", "Ge", "Ti", "Ge", "Si", "Si", "Si", "Si", "Si", "Si", "Ge", "Ge", "Ge", "Ge", "Ge", "Ge", "Si", "Si", "Si", "Si", "Si", "Si", "Ge", "Ge", "Ge", "Ge", "Ge", "Ge", "Si", "Si", "Si", "Si", "Si", "Si", "Ge", "Ge", "Ge", "Ge", "Ge", "Ge", "Si", "Si", "Si", "Si", "Si", "Si", "Ge", "Ge", "Ge", "Ge", "Ge", "Ge", "Si", "Si", "Si", "Si", "Si", "Si", "Ge", "Ge", "Ge", "Ge", "Ge", "Ge", "Si", "Si", "Si", "Si", "Si", "Si", "Ge", "Ge", "Ge", "Ge", "Ge", "Ge", "Si", "Si", "Si", "Si", "Si", "Si", "Ge", "Ge", "Ge", "Ge", "Ge", "Ge", "Ti", "Si", "Si", "Si", "Si", "Si", "Ti", "Si", "Ti", "Ti", "Ti", "Ti", "Si", "Ti", "Ga", "Ti", "Ga", "Ga", "Ga", "Ti", "Ga", "Ti", "Ti", "Ti", "Ti", "Ti", "Ti", "Ti", "Ti", "Ti", "Ti", "Ti", "Ti", "Ga", "Ga", "Ga", "Ga", "Ga", "Ti", "Ti", "Ti", "Ti", "Ti", "Ga", "Ga", "Ga", "Ga", "Ga", "Ti", "Ti", "Ti", "Ti", "Ti", "Ti", "Ti", "Ti", "Ti", "Ti", "Ti", "Ti", "Ti", "Ti", "Ti", "Ga", "Ga", "Ga", "Ga", "Ga", "Ti", "Ti", "Ti", "Ti", "Ti", "Ga", "Ga", "Ga", "Ga", "Ga", "Ti", "Ti", "Ti", "Ti", "Ti"], "cartesian_positions_angstrom": [[-9.036, -6.411, -14.691], [-1.234, -1.836, -14.553], [-5.235, -8.824, -14.352], [-5.195, -4.165, -14.362], [-9.138, -11.258, -14.262], [-2.698, -4.126, -13.227], [-6.184, -1.889, -13.146], [-3.592, -6.672, -13.098], [-6.304, -6.418, -13.1], [-3.554, -1.662, -13.023], [-6.616, -10.92, -13.014], [-8.067, -8.565, -13.012], [-10.646, -9.275, -12.946], [-7.825, -4.003, -12.969], [-4.09, -11.717, -12.743], [-9.005, -6.182, -12.16], [-5.257, -8.776, -11.663], [-5.169, -4.107, -11.658], [-9.076, -11.646, -11.536], [-7.84, -2.159, -10.919], [-3.519, -10.372, -10.612], [-7.798, -9.578, -10.543], [-5.96, -11.726, -10.476], [-2.419, -4.516, -10.596], [-7.121, -6.988, -10.556], [-4.354, -6.392, -10.547], [-10.041, -7.892, -10.509], [-3.848, -2.088, -10.428], [-5.95, -1.934, -9.223], [-5.761, -9.424, -9.226], [-1.802, -2.13, -9.124], [-8.99, -6.05, -8.964], [-9.67, -9.923, -8.951], [-6.135, -5.652, -8.848], [-5.87, -11.716, -7.765], [-1.879, -4.041, -7.674], [-5.867, -0.106, -7.62], [-9.851, -7.866, -7.611], [-5.94, -7.72, -7.556], [-5.844, -3.719, -7.587], [-7.897, -7.861, -6.218], [-7.806, -3.903, -6.23], [-3.954, -7.829, -6.233], [-3.861, -3.918, -6.266], [-3.877, -0.011, -6.277], [-0.027, 0.005, -6.283], [-7.841, -5.881, -4.852], [-7.841, -1.96, -4.852], [-3.921, -5.881, -4.852], [-3.921, -1.96, -4.852], [-7.841, -9.802, -4.852], [-3.921, -9.802, -4.852], [-5.881, -9.802, -3.465], [-5.881, -5.881, -3.465], [-9.802, -9.802, -3.465], [-1.96, -5.881, -3.465], [-1.96, -1.96, -3.465], [-5.881, -1.96, -3.465], [-5.881, -7.841, -2.079], [-5.881, -3.921, -2.079], [-9.802, -7.841, -2.079], [-1.96, -3.921, -2.079], [-5.881, -11.762, -2.079], [-9.802, -11.762, -2.079], [-3.921, -11.762, -0.693], [-3.921, -7.841, -0.693], [-7.841, -11.762, -0.693], [-7.841, -7.841, -0.693], [-7.841, -3.921, -0.693], [-3.921, -3.921, -0.693], [-3.921, -9.802, 0.693], [-3.921, -5.881, 0.693], [-7.841, -9.802, 0.693], [-7.841, -5.881, 0.693], [-7.841, -1.96, 0.693], [-3.921, -1.96, 0.693], [-5.881, -1.96, 2.079], [-9.802, -9.802, 2.079], [-1.96, -1.96, 2.079], [-5.881, -9.802, 2.079], [-5.881, -5.881, 2.079], [-1.96, -5.881, 2.079], [-9.802, -11.762, 3.465], [-9.802, -7.841, 3.465], [-5.881, -11.762, 3.465], [-5.881, -7.841, 3.465], [-5.881, -3.921, 3.465], [-1.96, -3.921, 3.465], [-3.921, -3.921, 4.852], [-7.841, -11.762, 4.852], [-7.841, -3.921, 4.852], [-3.921, -11.762, 4.852], [-3.921, -7.841, 4.852], [-7.841, -7.841, 4.852], [-3.878, -1.974, 6.246], [-7.885, -9.802, 6.259], [-7.725, -1.967, 6.215], [-4.059, -9.809, 6.197], [-3.906, -5.875, 6.261], [-7.835, -5.86, 6.292], [-9.945, -9.886, 7.498], [-1.844, -2.072, 7.539], [-5.812, -1.98, 7.683], [-5.843, -5.751, 7.685], [-5.949, -9.822, 7.718], [-1.971, -5.86, 7.707], [-10.116, -8.009, 8.874], [-1.97, -0.22, 8.978], [-5.977, -7.707, 9.005], [-6.003, 0.033, 8.997], [-1.93, -3.869, 9.16], [-5.776, -3.833, 9.215], [-5.827, -9.904, 10.451], [-3.83, -3.016, 10.561], [-7.84, -0.099, 10.549], [-8.197, -8.554, 10.565], [-7.786, -4.42, 10.585], [-8.346, -10.886, 10.613], [-9.561, -6.304, 10.602], [-4.11, -7.77, 10.617], [-2.68, -0.667, 11.503], [-10.5, -9.612, 11.612], [-6.632, -2.39, 11.642], [-6.535, -6.999, 11.577], [-2.905, -4.628, 12.07], [-7.621, -9.797, 12.898], [-5.34, -0.191, 12.967], [-3.697, -6.902, 12.987], [-8.963, -7.533, 12.967], [-5.081, -9.197, 13.003], [-5.518, -4.809, 13.07], [-8.203, -4.953, 13.028], [-1.293, -2.428, 13.094], [-4.143, -11.724, 13.043], [-4.008, -2.556, 13.113], [-6.629, -2.462, 14.306], [-10.441, -9.557, 14.299], [-6.527, -7.148, 14.31], [-2.704, -0.22, 14.39], [-2.738, -4.748, 14.605], [-5.302, -4.811, 15.788], [-1.375, -2.463, 15.784], [-5.262, -0.114, 15.698], [-5.248, -9.536, 15.674], [-9.178, -7.166, 15.662], [-7.924, -4.819, 15.718], [-4.027, -2.461, 15.778], [-7.907, -0.119, 15.717], [-7.878, -9.534, 15.655], [-3.977, -7.161, 15.709], [-6.578, -7.192, 17.04], [-2.671, -4.824, 17.141], [-6.604, -2.45, 17.064], [-2.672, -0.107, 17.076], [-10.484, -9.514, 17.027], [-5.256, -4.819, 18.44], [-1.34, -2.461, 18.441], [-5.264, -0.095, 18.409], [-5.252, -9.525, 18.406], [-9.17, -7.173, 18.389], [-7.879, -4.816, 18.404], [-3.995, -2.445, 18.427], [-7.901, -0.111, 18.402], [-7.895, -9.518, 18.393], [-3.983, -7.182, 18.427], [-6.578, -7.188, 19.764], [-2.659, -4.822, 19.766], [-6.588, -2.453, 19.759], [-2.662, -0.096, 19.766], [-10.503, -9.516, 19.757], [-5.287, -4.819, 21.104], [-1.33, -2.445, 21.107], [-5.271, -0.108, 21.119], [-5.263, -9.515, 21.144], [-9.177, -7.188, 21.098], [-7.904, -4.821, 21.076], [-3.986, -2.46, 21.074], [-7.9, -0.093, 21.09], [-7.908, -9.526, 21.116], [-3.985, -7.174, 21.141], [-6.572, -7.202, 22.496], [-2.65, -4.82, 22.374], [-6.568, -2.453, 22.442], [-2.653, -0.092, 22.454], [-10.522, -9.5, 22.493], [-5.231, -4.817, 23.776], [-1.291, -2.447, 23.797], [-5.268, -0.109, 23.816], [-5.274, -9.513, 23.931], [-9.172, -7.15, 23.812], [-7.85, -4.807, 23.74], [-3.955, -2.444, 23.718], [-7.903, -0.096, 23.764], [-7.927, -9.534, 23.834], [-3.962, -7.156, 23.892]]}, "structure_relaxed_in_r2scan": {"lattice_angstrom": [[-7.841, 0.0, 0.0], [-3.921, -11.762, 0.0], [-1.39, 1.679, 39.594]], "species": ["Ti", "Ti", "Ti", "Ti", "Ti", "Ga", "Ga", "Ti", "Ga", "Ti", "Ga", "Ti", "Ga", "Ti", "Ti", "Ge", "Ti", "Ti", "Ti", "Ge", "Ge", "Ge", "Ti", "Ti", "Ti", "Ge", "Ti", "Ge", "Si", "Si", "Si", "Si", "Si", "Si", "Ge", "Ge", "Ge", "Ge", "Ge", "Ge", "Si", "Si", "Si", "Si", "Si", "Si", "Ge", "Ge", "Ge", "Ge", "Ge", "Ge", "Si", "Si", "Si", "Si", "Si", "Si", "Ge", "Ge", "Ge", "Ge", "Ge", "Ge", "Si", "Si", "Si", "Si", "Si", "Si", "Ge", "Ge", "Ge", "Ge", "Ge", "Ge", "Si", "Si", "Si", "Si", "Si", "Si", "Ge", "Ge", "Ge", "Ge", "Ge", "Ge", "Si", "Si", "Si", "Si", "Si", "Si", "Ge", "Ge", "Ge", "Ge", "Ge", "Ge", "Si", "Si", "Si", "Si", "Si", "Si", "Ge", "Ge", "Ge", "Ge", "Ge", "Ge", "Ti", "Si", "Si", "Si", "Si", "Si", "Ti", "Si", "Ti", "Ti", "Ti", "Ti", "Si", "Ti", "Ga", "Ti", "Ga", "Ga", "Ga", "Ti", "Ga", "Ti", "Ti", "Ti", "Ti", "Ti", "Ti", "Ti", "Ti", "Ti", "Ti", "Ti", "Ti", "Ga", "Ga", "Ga", "Ga", "Ga", "Ti", "Ti", "Ti", "Ti", "Ti", "Ga", "Ga", "Ga", "Ga", "Ga", "Ti", "Ti", "Ti", "Ti", "Ti", "Ti", "Ti", "Ti", "Ti", "Ti", "Ti", "Ti", "Ti", "Ti", "Ti", "Ga", "Ga", "Ga", "Ga", "Ga", "Ti", "Ti", "Ti", "Ti", "Ti", "Ga", "Ga", "Ga", "Ga", "Ga", "Ti", "Ti", "Ti", "Ti", "Ti"], "cartesian_positions_angstrom": [[-9.07, -6.417, -14.714], [-1.246, -1.836, -14.617], [-5.263, -8.798, -14.367], [-5.192, -4.182, -14.43], [-9.095, -11.197, -14.316], [-2.684, -4.128, -13.279], [-6.143, -1.848, -13.133], [-3.62, -6.637, -13.094], [-6.314, -6.373, -13.104], [-3.515, -1.675, -13.019], [-6.63, -10.869, -13.018], [-8.087, -8.545, -13.015], [-10.67, -9.268, -12.957], [-7.836, -3.931, -12.97], [-4.126, -11.743, -12.751], [-9.01, -6.155, -12.183], [-5.269, -8.732, -11.677], [-5.026, -4.13, -11.758], [-9.056, -11.448, -11.64], [-7.997, -2.126, -10.911], [-3.575, -10.402, -10.613], [-7.788, -9.486, -10.56], [-5.978, -11.694, -10.455], [-2.404, -4.454, -10.63], [-7.144, -6.949, -10.57], [-4.333, -6.363, -10.518], [-10.048, -7.896, -10.532], [-3.982, -2.012, -10.451], [-6.067, -1.953, -9.196], [-5.739, -9.357, -9.264], [-1.915, -2.108, -9.112], [-9.002, -6.038, -9.002], [-9.682, -9.975, -9.009], [-6.103, -5.698, -8.801], [-5.859, -11.687, -7.766], [-1.896, -4.047, -7.667], [-5.865, -0.119, -7.613], [-9.82, -7.875, -7.65], [-5.905, -7.745, -7.521], [-5.864, -3.736, -7.581], [-7.884, -7.874, -6.216], [-7.817, -3.904, -6.221], [-3.907, -7.832, -6.22], [-3.88, -3.92, -6.257], [-3.874, -0.012, -6.274], [-0.018, 0.01, -6.276], [-7.841, -5.881, -4.852], [-7.841, -1.96, -4.852], [-3.921, -5.881, -4.852], [-3.921, -1.96, -4.852], [-7.841, -9.802, -4.852], [-3.921, -9.802, -4.852], [-5.881, -9.802, -3.465], [-5.881, -5.881, -3.465], [-9.802, -9.802, -3.465], [-1.96, -5.881, -3.465], [-1.96, -1.96, -3.465], [-5.881, -1.96, -3.465], [-5.881, -7.841, -2.079], [-5.881, -3.921, -2.079], [-9.802, -7.841, -2.079], [-1.96, -3.921, -2.079], [-5.881, -11.762, -2.079], [-9.802, -11.762, -2.079], [-3.921, -11.762, -0.693], [-3.921, -7.841, -0.693], [-7.841, -11.762, -0.693], [-7.841, -7.841, -0.693], [-7.841, -3.921, -0.693], [-3.921, -3.921, -0.693], [-3.921, -9.802, 0.693], [-3.921, -5.881, 0.693], [-7.841, -9.802, 0.693], [-7.841, -5.881, 0.693], [-7.841, -1.96, 0.693], [-3.921, -1.96, 0.693], [-5.881, -1.96, 2.079], [-9.802, -9.802, 2.079], [-1.96, -1.96, 2.079], [-5.881, -9.802, 2.079], [-5.881, -5.881, 2.079], [-1.96, -5.881, 2.079], [-9.802, -11.762, 3.465], [-9.802, -7.841, 3.465], [-5.881, -11.762, 3.465], [-5.881, -7.841, 3.465], [-5.881, -3.921, 3.465], [-1.96, -3.921, 3.465], [-3.921, -3.921, 4.852], [-7.841, -11.762, 4.852], [-7.841, -3.921, 4.852], [-3.921, -11.762, 4.852], [-3.921, -7.841, 4.852], [-7.841, -7.841, 4.852], [-3.887, -1.973, 6.229], [-7.877, -9.802, 6.262], [-7.737, -1.96, 6.214], [-4.06, -9.807, 6.195], [-3.918, -5.884, 6.265], [-7.842, -5.858, 6.285], [-9.946, -9.9, 7.498], [-1.864, -2.058, 7.524], [-5.809, -1.965, 7.666], [-5.86, -5.756, 7.685], [-5.944, -9.84, 7.713], [-1.974, -5.879, 7.692], [-10.136, -8.026, 8.893], [-2.023, -0.234, 9.012], [-6.041, -7.705, 9.05], [-6.008, 0.025, 9.019], [-1.946, -3.875, 9.118], [-5.758, -3.81, 9.198], [-5.789, -9.898, 10.458], [-3.787, -2.966, 10.562], [-7.849, -0.12, 10.558], [-8.169, -8.533, 10.553], [-7.818, -4.382, 10.549], [-8.304, -10.858, 10.554], [-9.571, -6.263, 10.574], [-4.101, -7.733, 10.602], [-2.655, -0.611, 11.546], [-10.494, -9.574, 11.603], [-6.581, -2.422, 11.598], [-6.503, -7.003, 11.588], [-2.886, -4.617, 12.069], [-7.613, -9.815, 12.88], [-5.355, -0.177, 12.94], [-3.653, -6.889, 12.965], [-8.932, -7.52, 12.939], [-5.063, -9.177, 13.005], [-5.498, -4.802, 13.081], [-8.173, -4.921, 12.996], [-1.266, -2.397, 13.106], [-4.131, -11.71, 13.054], [-3.997, -2.532, 13.092], [-6.624, -2.465, 14.323], [-10.423, -9.545, 14.281], [-6.527, -7.167, 14.303], [-2.699, -0.208, 14.399], [-2.719, -4.741, 14.592], [-5.284, -4.793, 15.792], [-1.357, -2.468, 15.799], [-5.272, -0.1, 15.702], [-5.245, -9.529, 15.682], [-9.175, -7.154, 15.671], [-7.91, -4.818, 15.715], [-4.017, -2.447, 15.764], [-7.915, -0.12, 15.729], [-7.878, -9.52, 15.644], [-3.976, -7.151, 15.698], [-6.595, -7.188, 17.046], [-2.664, -4.816, 17.112], [-6.605, -2.441, 17.098], [-2.676, -0.087, 17.084], [-10.482, -9.519, 17.052], [-5.262, -4.818, 18.442], [-1.338, -2.456, 18.459], [-5.26, -0.093, 18.42], [-5.247, -9.518, 18.41], [-9.173, -7.181, 18.401], [-7.9, -4.821, 18.421], [-3.991, -2.45, 18.43], [-7.899, -0.102, 18.422], [-7.888, -9.521, 18.41], [-3.981, -7.174, 18.428], [-6.579, -7.174, 19.769], [-2.662, -4.827, 19.775], [-6.582, -2.44, 19.764], [-2.66, -0.094, 19.751], [-10.506, -9.52, 19.772], [-5.265, -4.827, 21.111], [-1.323, -2.446, 21.131], [-5.258, -0.101, 21.137], [-5.268, -9.516, 21.147], [-9.177, -7.171, 21.117], [-7.9, -4.816, 21.092], [-3.983, -2.46, 21.072], [-7.9, -0.088, 21.124], [-7.914, -9.511, 21.131], [-3.986, -7.184, 21.146], [-6.565, -7.177, 22.508], [-2.659, -4.824, 22.425], [-6.57, -2.466, 22.469], [-2.65, -0.071, 22.513], [-10.516, -9.505, 22.524], [-5.238, -4.816, 23.795], [-1.306, -2.462, 23.84], [-5.273, -0.098, 23.85], [-5.261, -9.511, 23.963], [-9.188, -7.157, 23.844], [-7.866, -4.818, 23.756], [-3.964, -2.445, 23.699], [-7.913, -0.114, 23.804], [-7.907, -9.528, 23.844], [-3.974, -7.15, 23.895]]}}], "notes_on_the_results": {"notes": ["in all of its cells the two crystals have mixed, so the interface isn't abrupt: the barrier there is that of the mixed layer found, and not of the contact's own crystal and face, and the interface energy includes the heat of that reaction, as far as this thin cell and short search let it go", "the search could add or remove atoms at the chemical potentials given, as if from a reservoir, and the interface energy includes what that gained; had the two crystals been their only source, with pure elements left over, the same cells would give 0.72 J/m², or less if those elements reacted in turn"]}, "run_times": ["structure search with the learned potential PET-MAD, 2 runs (195 to 206 atoms): 608 to 1,310 s each on 16 vCPUs (AMD EPYC, Intel Xeon).", "r²SCAN relaxation in our DFT code, 2 runs (195 to 206 atoms): 555 to 558 s each on 16 vCPUs (Intel Xeon).", "r²SCAN single point in our DFT code (206 atoms): 324 s on 60 vCPUs (AMD EPYC).", "r²SCAN single point in our DFT code (195 atoms): 216 s on 60 vCPUs (Intel Xeon)."]}